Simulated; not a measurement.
{"formula": "TiCoGe", "space_group": "P-62m", "property": "relaxed structure and formation energy", "method": {"name": "r²SCAN", "program": "dft", "known_error": "On magnetic metals in our tests, it missed measured formation enthalpies by 0.08 eV per atom and volumes by 2% on average. Its competing phases and elements may have used any of our builds. Put on one zero, their energies agreed within 0.13 meV per atom in nine of ten, but about one magnetic run in fifty ended in another state."}, "notes": ["A learned potential took the relaxation's first steps, and DFT finished it. No distortion of lower symmetry was looked for, except any that an order of spins or orbitals brings, so the crystal may be unstable against one.", "The hull is built from a list of measured and predicted phases of these elements, in the same method. Most of those were relaxed by a learned potential and then loosely by DFT, which in a few left the potential's cell as it was.", "In our tests the cohesive energies of 22 transition metals missed by 0.4 eV per atom on average, and a compound carries its elements' errors in proportion.", "The states at the Fermi level are averaged over about 0.1 eV.", "A label such as Co1 counts that element's sites, in the structure's order.", "A crystal with this formula and space group has been made, but this one began from another, predicted structure, and needn't have the same arrangement of atoms.", "The formation energy is relative to ω-Ti (lower in r²SCAN than its usual form), ferromagnetic fcc Co (lower in r²SCAN than its usual form) and diamond Ge.", "r²SCAN puts the magnetic metals Cr, Fe and Co too low in energy beside many of their compounds, so one that has been made can seem unstable, most of all where that element is among its competing phases. In our tests, the formation energies of CoSb, Co₂P, Zr₂Co, HfCo₂, FeGe, FeSi and Cr₃Si lay about 0.1 to 0.2 eV per atom above measured ones, but those of Pt's alloys with Cr or Fe (CrPt₃, FePt, FePt₃ and Fe₃Pt) lay about as far below.", "r²SCAN can give a metal moments that are too large, or that the real one lacks, and can choose the wrong order."], "structure": {"cell": {"a": 6.656, "c": 3.164}, "sites": [["Ti", "3f", 0.3844, 0, 0], ["Co", "1a", 0, 0, 0], ["Co", "2d", "1/3", "2/3", 0.5], ["Ge", "3g", 0.7252, 0, 0.5]], "relaxed_in": "r²SCAN", "before_relaxation": {"source": "a calculated one from the Open Quantum Materials Database", "space_group": "P-62m", "cell": {"a": 6.61, "c": 3.237}, "sites": [["Ti", "3f", 0.3913, 0, 0], ["Co", "1a", 0, 0, 0], ["Co", "2d", "1/3", "2/3", 0.5], ["Ge", "3g", 0.7281, 0, 0.5]]}}, "values": {"formation_energy_eV_per_atom": -0.513, "energy_above_hull_meV_per_atom": 61, "cohesive_energy_eV_per_atom": 4.94, "band_gap_eV": 0.0, "states_at_fermi_level_per_eV_per_atom": 0.33, "unenhanced_sommerfeld_coefficient_mJ_per_K2_per_mol_of_atoms": 0.77, "density_g_per_cm3": 7.36, "volume_Å3_per_atom": 13.49, "magnetic_order": "antiferromagnetic", "kind_of_order_is_decided_in_this_method": true, "net_moment_μB_per_formula_unit": 0.0, "dimensions_of_bonding": 3, "is_polar": false, "nearest_neighbours_Å": {"Co–Ge": 2.42, "Ti–Co": 2.56}, "neighbours": {"Ti": "5 Co (1 at 2.56 and 4 at 2.61 Å), 6 Ge (2 at 2.77 and 4 at 2.78 Å) and 2 Ti at 3.16 Å", "Co1": "6 Ge at 2.42 Å and 3 Ti at 2.56 Å", "Co2": "3 Ge at 2.44 Å and 6 Ti at 2.61 Å", "Ge": "4 Co (2 at 2.42 and 2 at 2.44 Å) and 6 Ti (2 at 2.77 and 4 at 2.78 Å)"}, "shortest_distances_of_other_pairs_Å": {"Co–Co": 3.16, "Ge–Ge": 3.16}, "lowest_mixture_of_other_formulas": [{"formula": "Co2TiGe", "space_group": "Fm-3m", "share_of_atoms": 0.667, "formation_energy_eV_per_atom": -0.504, "structure_is_from": "the Materials Project"}, {"formula": "Ti5Ge4", "space_group": "Pnma", "share_of_atoms": 0.3, "formation_energy_eV_per_atom": -0.737, "structure_is_from": "the Materials Project"}, {"formula": "Ge", "share_of_atoms": 0.033}], "energy_above_that_mixture_meV_per_atom": 44}, "notes_on_the_results": {"notes": ["The crystal lies 61 meV per atom above another structure of this formula, one built by analogy with a form of TiMnGe, in space group Ima2. That structure has a formation energy of −0.574 eV per atom and 13.6 Å³ per atom, and is listed with 18 atoms in its primitive cell. On its own mesh of k-points, that structure's gap is zero in r²SCAN."]}, "run_times": {"relaxation_and_ground_state": ["The learned potential PET-OMat, first guess at the structure, which DFT may not use (9 atoms): 12 s on 4 vCPUs (AMD EPYC).", "r²SCAN single point, 8 runs (9 atoms): from 11 s (468 k-points, light settings) to 55 s (1,024 k-points, spin-polarised) on 4 vCPUs (AMD EPYC), summing to 3.5 min.", "r²SCAN single point, 10 runs (spin-polarised): from 17 s (18 atoms, 252 k-points, light settings) to 90 s (36 atoms, 256 k-points) on 16 vCPUs (AMD EPYC), summing to 6.2 min.", "r²SCAN relaxation, 5 runs (spin-polarised): from 21 s (9 atoms, 432 k-points, 5 steps) to 70 s (36 atoms, 108 k-points, 5 steps) on 16 vCPUs (AMD EPYC), summing to 2.9 min.", "r²SCAN single point with band energies (9 atoms, 1,024 k-points, bands at 222 k-points, spin-polarised): 49 s on 16 vCPUs (AMD EPYC).", "Together these used 2.9 vCPU-hours."]}}